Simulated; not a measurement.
{"formula": "Sr3CaAs2N", "space_group": "Immm", "property": "plasma frequency and Fermi velocity", "method": {"name": "r²SCAN+rVV10", "program": "The DFT code and BoltzTraP2 26.3.1", "known_error": "In our tests on 28 metals, its plasma frequencies missed the measured ones by 13% in the median and were mostly too high, most of all in the magnets Fe and FeSn, at 1.7 and 2.6 times the measured."}, "notes": ["BoltzTraP2 interpolated the bands from 700 irreducible k-points. The sums over the Fermi surface are at 300 K, without spin–orbit coupling. The plasma frequency is Drude's, unscreened. All electrons are taken to have one mean free path λ, which isn't calculated. Correlations that make electrons heavier are left out.", "These are the figures of the magnetic order that is given, and can change much with that order."], "caution": "The crystal's structure or ground state is in some doubt; see the notes after the results.", "values": {"plasma_frequency_eV": 2.16, "rms_fermi_velocity_1e5_m_per_s": 3.54, "resistivity_times_mean_free_path_1e-16_ohm_m2": 39.9, "lowest_plasma_frequency_eV": 1.1, "highest_plasma_frequency_eV": 2.88, "resistivity_times_mean_free_path_along_best_axis_1e-16_ohm_m2": 24.6, "resistivity_times_mean_free_path_along_worst_axis_1e-16_ohm_m2": 124}, "structure": {"cell": {"a": 4.743, "b": 4.82, "c": 16.135}, "sites": [["Sr", "2a", 0, 0, 0], ["Sr", "4j", 0.5, 0, 0.3307], ["Ca", "2c", 0.5, 0.5, 0], ["As", "4j", 0.5, 0, 0.1348], ["N", "2d", 0.5, 0, 0.5]], "relaxed_in": "r²SCAN+rVV10", "starting_structure": "a calculated one from the Alexandria database"}, "ground_state": {"method": "r²SCAN+rVV10", "program": "dft", "energy_above_hull_meV_per_atom": 52, "magnetic_order": "antiferromagnetic", "kind_of_order_is_decided_in_this_method": false}, "notes_on_the_results": {"notes": ["The plasma frequency is 2.88 eV along b, 2.12 along a and 1.10 along c, with a root mean square of 2.16. On their own k-mesh, these sums have 0.37 states per eV and atom at the Fermi level.", "The resistivity times λ is 24.6 × 10⁻¹⁶ Ω m² along b, 37.8 along a and 124 along c, with a harmonic mean of 39.9.", "The remaining notes are on the crystal's structure and ground state.", "The magnetic order is undecided, since the lowest states are too close to rank with confidence. Only some starts reach its moments, and DFT often gives such a metal moments that the real one lacks, so this one's may not be real."]}, "run_times": {"this_property": ["r²SCAN+rVV10 single point with band energies, 7 runs (14 atoms, 270 k-points, spin-polarised): from 27 s (bands at 48 k-points) to 74 s (bands at 700 k-points) on 16 vCPUs (AMD EPYC), summing to 6.0 min.", "BoltzTraP2, band interpolation and Boltzmann transport, 4 runs (14 atoms): from 4 s (22 bands, 48 irreducible k-points) to 10 s (22 bands, 700 irreducible k-points) on 4 vCPUs (AMD EPYC), summing to 23 s.", "Together these used 98 vCPU-minutes."]}}